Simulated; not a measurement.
{"title": "the first reaction of H• near the Si–Si chain bond of (*Si)(*SiH)₂SiH, on Si(110), with one H on each top Si atom", "sort": "an etchant's first reaction at a bond", "process": "chemical etching, by neutral molecules or atoms in a vacuum, with no ions, light or solvent", "equation": "the surface + H(g) → H (on its neighbour Si56), with the surface's Si38–Si56 parted", "notation": "A star marks an atom that is bound to the rest of the solid, a dot a dangling bond, and (g) one molecule or atom in the gas.", "surface": "Si(110), with one H on each top Si atom.", "molecules": ["H, hydrogen atom"], "method": {"slab": "The slab was cut from the bulk crystal, with 5 atomic layers and an H-capped back. The lowest layer and its H are held. For this record DFT relaxed all but the 24 held atoms of the slab's 84 (Si₆₀H₂₄), in a periodic cell of 11.53 by 10.87 Å at 90° (1.25 nm²) that is 25 Å high. The cell's sides and the held atoms' places were set beforehand, with our DFT code, another plane-wave PAW code.", "dft": "Plane-wave PAW DFT in VASP 6.6.1, with a cutoff of 500 eV, a 2×2 mesh of k-points shifted from Γ by 0.5 and 0.5 of a step, Gaussian smearing of 0.01 eV and a dipole correction. Each gas is one molecule in a box, at the same cutoff. The PAW datasets are VASP's H_GW and Si, whose projectors are applied in real space on slabs. Structures were converged on r²SCAN+rVV10's own forces, to 0.03 eV/Å unless a doubt says otherwise, by our optimiser, in which a learned potential only chooses the next point. Each energy is then a single point from a fresh start, with its total moment held at a whole number. Where a closed shell on a slab had orbitals that polarise easily, or a narrow gap, a start with opposed moments was tried too, and a triplet if that won, if the gap was narrow or, in r²SCAN+rVV10, if one atom had filled and empty levels close together. A molecule with a small gap was tried at other total moments. Other methods began from r²SCAN+rVV10's moments, and on a slab kept an open shell's total. The lowest state is given, and that search can miss a lower one. The values in HSE06-D3(BJ), rev-vdW-DF2 and RPBE are such single points on r²SCAN+rVV10's structures, and not those methods' own minima or saddles. RPBE has no dispersion term, so can put a state that dispersion binds, as it does a large adsorbed molecule, far too high. Short launches in RPBE start each run, seed its spins, and print the charges of r²SCAN+rVV10's orbitals, which they then hold still. Their energies and forces, of which VASP can warn, aren't used. HSE06's exact exchange is on VASP's coarser grid (PRECFOCK = Fast), which by an estimate puts about 1% of such cases off by 0.02 to 0.05 eV, or over 10% of a small value.", "search": "Paths were searched with the potential PET-MAD (PET-MAD-S 1.6, learned from r²SCAN without spin), with D3(BJ) added. From 3 choices of reacting atoms it relaxed 80 poses with the bonds half made, tried to climb from 3 of them to saddles, and drove the bonds from 10 other starts, and found 10 paths, repeats included. The choices were of these sorts: at the reacting atom; at its neighbour. One of the lowest paths was then tried in DFT. A lower path, or another reaction altogether, may exist. Any barrier between the gas and the path's start wasn't searched for in DFT. Beside those counts, a second search from 24 new starts, with another learned potential, offered DFT one further path. Paths that begin after some other reaction were refused.", "clusters": "A value “on a cluster” is the slab's in HSE06-D3(BJ), plus the named method's less HSE06-D3(BJ)'s on H17Si7, which is cut from each structure around the reacting atoms, with H on its 13 cut bonds. A gas is its own cluster. Those runs are PySCF's, all-electron and scalar-relativistic (X2C), with density fitting and no counterpoise correction. The functionals are in x2c-TZVPPall with added diffuse functions, and the VV10 and rVV10 terms are evaluated on densities that were converged without them. CCSD(T) is on restricted Hartree–Fock orbitals in x2c-TZVPPall, with a frozen core, and without the empty natural orbitals that MP2 and HSE06 hardly fill. MP2 adds those orbitals and the step to x2c-QZVPPall with diffuse functions, without extrapolating. Whatever the cluster leaves out, such as most of a molecule's binding by dispersion, stays the hybrid's. As a test of the cut, the change from r²SCAN+rVV10 to HSE06-D3(BJ) in the reaction energy differs by 0.03 eV between cluster and slab, or 3% of that value. In six steps of deposition, ωB97M-V's values on a cluster lay a mean 0.07 eV (6%) from its values on the whole slab in our DFT code, mostly binding more, and 0.19 eV (25%) for one adsorption.", "zero_point_terms": "They are harmonic, from the vibrations of 8 atoms at and around the reacting bonds, with all the others held. DFT's are from central differences of 0.03 Å, which soften the turning of an X–H, so that a free H₂'s or HF's reads up to about 200i cm⁻¹. "}, "known_errors": ["For five abstractions of H from silanes and germane by H or Br atoms in the gas, whose measured activation energies are 0.03 to 0.22 eV, r²SCAN+rVV10 and HSE06-D3(BJ) gave no barrier, and CCSD(T) on r²SCAN+rVV10's paths was 67% too low, so all missed our mark. The highest step of one atom's removal didn't predict the measured activation energies of eight whole etches of Si and SiO₂, and missed our mark. Three of those, all by halogens or their atoms, had a stage for which no path to a stable product was found, and the other five were off by 0.8 eV on average (about 80%). These checks, and any counts of repeated searches, are from calculations in our DFT code, another code. The quickest 26 of 28 steps that were searched afresh in both codes had the same sort of outcome, though in one a search found only a part of the path. Their r²SCAN+rVV10 barriers and other energies differed by a mean 0.018 eV (under 2%), and by at most 0.05 eV but for two reaction energies (0.13 and 0.28 eV), whose searches probably found different products. The other 2 weren't compared.", "In a random 44 steps with a whole barrier, a harder search from another seed moved that by a mean 0.04 eV (3%), and lowered no highest saddle by over 0.05 eV, but in two it found only a barrier 0.3 or 0.5 eV (5 or 48%) higher. Of eight with a partial or stray path, it lowered one by 1.05 eV (75% of those barriers' mean). Of 11 with no barrier, it gave a saddle in one. ", "Energies are electronic ones, extrapolated to no smearing, with no zero-point, thermal or entropy terms and no spin–orbit coupling. They hold for this slab and coverage, and the slab's size wasn't varied for this case.", "Only this bond was searched, so the etchant may react more easily at another. "], "doubts": ["Semilocal DFT spreads an unpaired electron too widely, which usually lowers a radical's barriers, and can remove them.", "Some of these results are doubtful; see the notes after them."], "reacting_bonds": {"mechanism_searched": "A search for the cleavage of just this bond found no path from the whole etchant and surface. So this one asked only for the radical's binding to either of its atoms, and the equation tells what followed.", "how_the_search_began": "at its neighbour", "bonds_to_form": ["Si56–H85"]}, "outcome": "No barrier was found along this path. DFT followed it downhill to the reacted state. It starts 0.07 eV below the reactants apart, with the gas's nearest atom 2.5 Å from one of the surface's.", "values": [{"quantity": "barrier from the path's start to its end", "definition": "No saddle was found, in r²SCAN+rVV10. The other methods didn't test that.", "eV": {"r²SCAN+rVV10": 0.0}}, {"quantity": "reaction energy", "definition": "The energy of the path's end less that of the reactants apart. It's negative where the step releases energy. The product is the minimum in which this path ends, and may not be the lowest.", "eV": {"r²SCAN+rVV10": -0.94, "CCSD(T) on a cluster": -0.89, "HSE06-D3(BJ)": -0.87, "rev-vdW-DF2": -1.03, "RPBE": -0.88, "ωB97M-V on a cluster": -0.93}, "agreement": "The slab's 3 methods with dispersion agree on the sign, and span 0.16 eV, or 17% of r²SCAN+rVV10's value. RPBE, without dispersion, has the same sign as r²SCAN+rVV10.", "zero_point_term_to_add_eV": {"r²SCAN+rVV10": 0.19}}], "states": {"about": "All of these are r²SCAN+rVV10's, unless a key names another method. An atom's number is its place in the cell, and a bonded neighbour is any atom within about 1.3 times the sum of the covalent radii, which at a saddle can be a mere contact. Energies count from the surface before the step, with any arriving gas far away. Stiff vibrations are the harmonic ones above 1300 cm⁻¹, of the atoms around the reacting bonds alone. An atom's moment is that within its Voronoi cell. A slab's gap and edges are those of the whole thin slab at its k-points, surface states and underside included, so they aren't the material's own. Those points omit Γ, so they can overstate even the slab's gap, and serve only to compare states. The dipole is the whole cell's, and is positive where its positive end is on top. Bader's charges are left out where their basins were doubtful, and on a slab with covalent bonds between like atoms, where their signs can mislead. Hirshfeld's are on another scale, and are usually several times smaller. ", "in_order": [{"state": "the surface before the step", "is": "a minimum", "stiff_vibrations_per_cm": [2144, 2146, 2150], "bonded_neighbours_Å": {"Si56": "H80 1.49, Si49 2.34, Si53 2.34, Si38 2.35"}, "hirshfeld_charges_e": {"Si56": 0.07}, "gap_eV": {"r²SCAN+rVV10": 2.07, "HSE06-D3(BJ)": 2.51}, "band_edges_from_the_vacuum_eV": {"r²SCAN+rVV10": {"highest_filled": -5.31, "lowest_empty": -3.23}, "HSE06-D3(BJ)": {"highest_filled": -5.54, "lowest_empty": -3.03}}, "dipole_e_Å": 0.0}, {"state": "the arriving gas", "is": "an atom of H", "bonded_neighbours_Å": {"H85": "none"}, "hirshfeld_charges_e": {"H85": 0.0}, "moments_muB": {"molecule": 1.0, "H85": 1.0}}, {"state": "the path's start", "is": "no minimum, but the point from which DFT's free relaxation began, as the potential's search placed it", "energy_eV": -0.07, "lengths_Å": {"Si56–H85": 3.18}}, {"state": "the path's end", "is": "a minimum", "energy_eV": -0.94, "lengths_Å": {"Si56–H85": 1.49}, "stiff_vibrations_per_cm": [2136, 2137, 2151, 2178], "bonded_neighbours_Å": {"Si56": "H80 1.49, H85 1.49, Si53 2.36, Si49 2.36", "H85": "Si56 1.49"}, "hirshfeld_charges_e": {"Si56": 0.13, "H85": -0.07}, "moments_muB": {"cell": 1.0, "Si38": 0.58}, "gap_eV": {"r²SCAN+rVV10": 1.13, "HSE06-D3(BJ)": 1.48}, "dipole_e_Å": -0.03, "other_bonds_since_the_reactants": "Si38–Si56 parted"}]}, "structures": {"about": "Positions in Å of the reacting groups and the atoms that hold them, with the vacuum along +z. The minima and saddles are r²SCAN+rVV10's. The slab is periodic in its plane, so two bonded atoms may be printed a cell apart.", "the path's start": "Si38 3.84 6.80 12.96; Si49 5.77 4.09 14.87; Si53 1.92 4.09 14.87; Si56 3.84 5.43 14.87; H80 3.85 6.31 16.07; H85 3.68 4.64 17.94", "the path's end": "Si38 3.84 6.85 12.84; Si49 5.83 3.98 14.96; Si53 1.85 3.98 14.96; Si56 3.84 4.94 15.77; H80 3.84 6.43 15.63; H85 3.84 4.66 17.24"}, "notes_on_the_results": {"doubts": ["By the path's end, Si38–Si56 parted too. The search didn't ask for that, and the energies include it."]}, "run_times": ["search for the step's paths with the learned potential PET-MAD and D3(BJ), 2 runs (85 atoms): 257 to 1,421 s each on 16 vCPUs (AMD EPYC).", "starts for a second search with the learned potential PET-MAD and D3(BJ), 2 runs (85 atoms): 74 to 229 s each on 8 vCPUs (AMD EPYC, Intel Xeon).", "searches for saddles and their ends with a learned potential, and not DFT, 2 runs (85 atoms): 15 to 174 s each on one shared H100.", "search for the lowest product with the learned potential PET-MAD and D3(BJ) (85 atoms): 154 s on 16 vCPUs (AMD EPYC).", "single points on a second search's paths with the learned potential PET-MAD and D3(BJ) (85 atoms): 20 s on 4 vCPUs (Intel Xeon).", "single points of a molecule or a capped cluster in HSE06-D3(BJ), ωB97M-V, r²SCAN+rVV10, in a triple-zeta basis, in PySCF, 3 runs (1 to 24 atoms): 7 to 447 s each on 8 vCPUs (AMD EPYC, Intel Xeon).", "CCSD(T) of a molecule or a capped cluster in a triple-zeta basis, with MP2 in a quadruple-zeta one, in PySCF, 2 runs (23 to 24 atoms): 1,007 to 2,832 s each on 16 vCPUs (AMD EPYC, Intel Xeon).", "CCSD(T) of a molecule or a capped cluster in a triple-zeta basis, with MP2 in a quadruple-zeta one, in PySCF (1 atoms): 4 s on 8 vCPUs (AMD EPYC).", "search for open lines to the bond with the learned potential PET-MAD and D3(BJ) (85 atoms): 217 s on 16 vCPUs (AMD EPYC).", "search for an intact product with the learned potential PET-MAD and D3(BJ) (85 atoms): 275 s on 16 vCPUs (AMD EPYC)."]}